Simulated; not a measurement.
{"fragment": "I", "formula": "I", "covered_by": "Cl*, 6 in the cell, or 6.0 a nm²", "face": "Rh(111)", "about": "Part of a network of reactions for the thermal atomic layer deposition of Rh on itself. The slab was cut from the crystal at rev-vdW-DF2's lattice (a = 3.811 Å), and is 6.6 Å thick, with its lowest 50% of atoms held. In rev-vdW-DF2's tests of this slab with Cl, CO and an adatom, a finer k-mesh than the energies' moved an energy of adsorption by up to 0.01 eV (0.6%), a wider cell (where the site was the same) by 0.04 eV (2.1%), and more held layers by 0.06 eV (3.0%), where the percentages are of those energies' mean size. The clean slab has no moment in rev-vdW-DF2, but r²SCAN+rVV10 has a magnetic state that is 3 meV an atom lower, which isn't used.", "method": "Plane-wave PAW DFT in our DFT code. rev-vdW-DF2 made the structures and vibrations, from starts that learned potentials proposed, and r²SCAN+rVV10, optB88-vdW and RPBE are single points on those structures. optB88-vdW is close kin to rev-vdW-DF2, so their agreement shows little. RPBE has no dispersion, so it binds large fragments too weakly, to the slab and to each other. A star marks what is adsorbed. Energies are electronic, with no zero-point energy unless they say so. PET-MAD ran with D3 dispersion. The slab is Rh64, with its lowest 32 atoms held, in a cell of 1.01 nm² by 22.5 Å, with a dipole correction. Its k-mesh is 2×2 shifted for structures and 3×3 shifted for energies, which are extrapolated from a Gaussian smearing of 0.2 eV. Each energy had a search for lower electronic states. rev-vdW-DF2's also tested for a magnet, and the other methods have spin only where it found one. In a bond or a structure the slab's atoms are marked (s) and the layer's (l), and z is from the slab's highest atom under the layer alone. Atoms count as bonded within 1.22 times the sum of their covalent radii plus 0.1 Å, and hollows of different stacking aren't told apart. Wavenumbers are with the slab held still, so by the reduced mass the stretch of a bond to one of its atoms is too low, by up to about half where that atom is much the lighter. The layer is held still too, so the stretch of a heavy atom's bond to one of its light atoms can be several times too low. The layer's copies are spectators, and whatever the equation names is added to them. Every structure has that same count, which stay whole on the slab but are arranged anew, and its energy is taken against the layer alone, as its own search arranged it, which needn't be the lowest way. What is added can squeeze the spectators into the rest of a small cell, which can cost more than on a wide face at this coverage. Only a metal atom that is added, bare or in a complex, may bond to spectators, and not if one of its ligands is their like. Any other bond to one counts as another species, and so as another step. Whether such a layer would form, or last at a process's temperature, isn't tested here.", "the_layer_alone_in_rev-vdW-DF2": {"copies_by_their_bonds": {"Cl to 3 Rh": 4, "Cl to 2 Rh": 2}}, "known_errors": ["Against 9 binding energies of H, O and small molecules on Ru, Rh and Ir, derived from measurements, the mean absolute error was 0.33 eV (29% of the mean size) in rev-vdW-DF2, 0.49 (43%) in r²SCAN+rVV10, 0.33 (29%) in optB88-vdW and 0.29 (25%) in RPBE. In rev-vdW-DF2, all of them were too strong. RPBE's error is mostly that of NH₃ and two alkanes, which it binds too weakly or not at all. In rev-vdW-DF2, 7 differences between them of over 0.2 eV (0.61 on average) were 25% off, and 100% had the right sign. So rev-vdW-DF2 missed our pass mark (0.2 eV and 25%, with differences under 50% off and 85% right in sign). Trends between faces are barely tested. No measured case had a halogen, a precursor or a large ligand, or was on Mo or a compound.", "That check is of clean faces. Among spectators only two values were checked, water's binding among O on Ru and CO's barrier to burning among O on Rh (with 0.44 of a layer, against the measured 0.5), and the mean absolute error was 0.18 eV (20% of the mean size) in rev-vdW-DF2, 0.33 (37%) in r²SCAN+rVV10, 0.18 (21%) in optB88-vdW and 0.27 (30%) in RPBE. These are too few for a pass.", "A lower arrangement may exist. A fragment that is no step's reactant has seldom had such a start.", "Of 161 random states and tops on covered faces, a search twice as long from another seed found one lower by over 0.1 eV for 29 (18%), by 1.12 eV at most, and only a higher one for 25. It found one for 1 of the 2 that had none.", "In 14 random cases with no spin in the narrower cells, VASP's r²SCAN+rVV10 gave the saddles' heights over their two ends within 0.008 eV of this program's on average (1.0% of their mean size), and 0.04 eV at worst."], "search": "The learned potential PET-MAD relaxed 72 starts, and then 32 changes to the lowest. Another learned potential relaxed the lowest again. DFT relaxed 5 of the proposed structures.", "reaction": "I(g) → I*", "its_energy_eV": {"covered": {"rev-vdW-DF2": -2.79, "r²SCAN+rVV10": -2.93, "optB88-vdW": -2.78, "RPBE": -1.97, "range": "0.96 eV, 37% of their mean size (0.15 eV without RPBE)", "signs": "agree"}, "clean": {"rev-vdW-DF2": -3.4, "r²SCAN+rVV10": -3.62, "optB88-vdW": -3.31, "RPBE": -2.64}}, "rise_from_the_clean_face_eV": {"rev-vdW-DF2": 0.61, "r²SCAN+rVV10": 0.69, "optB88-vdW": 0.53, "RPBE": 0.67, "range": "0.16 eV, 26% of their mean size (0.16 eV without RPBE)", "signs": "agree"}, "in_rev-vdW-DF2": {"bonded": "I to 3 Rh", "bonded_on_the_clean_face": "I to 3 Rh", "bonds_to_the_slab_Å": {"I1–Rh(s)": [2.67, 2.68, 2.68]}, "bader_charge_e": 0.04, "work_function_eV": {"the_layer_alone": 5.45, "with_it": 5.43}, "wavenumbers_cm-1": "69 70 129", "to_the_nearest_spectators_Å": ["I1–Cl(l) 4.14", "I1–Cl(l) 4.15", "I1–Cl(l) 4.15"], "structure_Å": "I1 0.00 0.00 2.13; Rh(s) -0.01 -1.57 -0.05; Rh(s) -1.34 0.79 -0.05; Rh(s) 1.37 0.77 -0.05; Cl(l) -0.05 -4.13 1.94; Cl(l) 3.62 2.03 1.94; Cl(l) -3.57 2.12 1.94"}, "run_times": ["a search for a fragment's layers with the learned potential PET-MAD (80 atoms): 1,320 s on 16 vCPUs (AMD EPYC).", "anneals by molecular dynamics, and relaxations with a learned potential, and not DFT (70 atoms): 82 s on one shared H100.", "relaxations with a learned potential, and not DFT, 2 runs (70 to 71 atoms): 1 to 2 s each on one shared H100.", "rev-vdW-DF2 relaxation of a slab in our DFT code, 9 runs (70 to 71 atoms): 43 to 193 s each on 16 vCPUs (AMD EPYC, Intel Xeon).", "rev-vdW-DF2 single point on a slab in our DFT code, with a search for lower electronic states, 3 runs (70 to 71 atoms): 22 to 288 s each on 16 vCPUs (AMD EPYC).", "a search for a fragment's poses with the learned potential PET-MAD (65 atoms): 43 s on 16 vCPUs (AMD EPYC).", "a search for a fragment's poses among spectators with the learned potential PET-MAD (71 atoms): 194 s on 16 vCPUs (AMD EPYC).", "r²SCAN+rVV10 single point on a slab in our DFT code, with a search for lower electronic states, 2 runs (70 to 71 atoms): 106 to 375 s each on 16 vCPUs (AMD EPYC, Intel Xeon).", "optB88-vdW single point on a slab in our DFT code, with a search for lower electronic states, 2 runs (70 to 71 atoms): 40 to 94 s each on 16 vCPUs (AMD EPYC, Intel Xeon).", "RPBE single point on a slab in our DFT code, with a search for lower electronic states, 2 runs (70 to 71 atoms): 27 to 144 s each on 16 vCPUs (AMD EPYC, Intel Xeon).", "rev-vdW-DF2 force constants of an adsorbate by finite differences in our DFT code (71 atoms): 128 s on 16 vCPUs (Intel Xeon)."]}